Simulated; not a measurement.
{"formula": "RuGe", "space_group": "P2_13", "property": "vacancy", "of": {"defect": "Ru vacancy", "charge": 0}, "method": {"name": "r²SCAN supercell, relaxed in a fixed cell", "program": "dft", "known_error": "In 25 pure metals the vacancy's energy was 0.3 eV from the measured one on average and up to 1.1 eV off, and five vacancies other than O's in compounds with a gap were 0.2 to 1.1 eV too low; no alloy or metallic compound was checked, and of magnetic compounds only two oxides, whose O vacancies were 0.3 and 0.9 eV too high."}, "notes": ["It is in a supercell of 72 atoms that repeats every 10.9 Å.", "This functional tends to spread holes that may really be localised, with a distortion and a deep level, and no starting structure was made to localise one.", "Only the neutral defect was calculated, though in a crystal with a gap a charged one may cost less.", "The remaining notes are on the crystal's structure and ground state.", "In an intermetallic compound, boride, carbide or silicide of a transition metal, the gap in r²SCAN can be too wide as well as too narrow."], "caution": "Some of these results are doubtful; see the notes after them.", "values": {"formation_energy_with_its_atom_put_in_its_element_eV": 0.66, "the_same_with_no_atom_moved_eV": 1.24, "element_as": "hcp Ru (space group P6_3/mmc)", "change_of_net_moment_muB": 0.0}, "structure": {"cell": {"a": 4.854}, "sites": [["Ru", "4a", 0.3727, 0.3727, 0.3727], ["Ge", "4a", 0.6639, 0.6639, 0.6639]], "relaxed_in": "r²SCAN", "starting_structure": "a calculated one from the Materials Project"}, "ground_state": {"method": "r²SCAN", "program": "dft", "energy_above_hull_meV_per_atom": 7, "magnetic_order": "none"}, "notes_on_the_results": {"notes": ["Relaxing moves the nearest atoms: 7 Ge by 0.03 to 0.18 Å inwards.", "The crystal's gap in r²SCAN is 0.18 eV, and the vacancy leaves 2.0 holes in the valence band or near it. Electrons or holes crowd the band of so small a cell, and an estimate of that, 0.04 eV, has been taken off the energy.", "A learned potential (PET-OMat) gave DFT its first guess, and found no other low minimum by pushing the atoms around this vacancy.", "The crystal lies above a mixture that has elemental Ru, so Ru's chemical potential in it may be above the element's, which would raise the energy by as much.", "The remaining notes are on the crystal's structure and ground state.", "Learned potentials relaxed some other structures of this formula and put them higher, and DFT didn't calculate them, so one may still be lower."]}, "run_times": {"this_property": ["The learned potential PET-OMat, relaxations of a supercell with a vacancy (71 atoms, 1 defect position): 29 s on 16 vCPUs (AMD EPYC).", "r²SCAN relaxation in a fixed cell, 2 runs (16 k-points): 80 s (72 atoms, 4 steps) and 96 s (71 atoms, 5 steps) on 16 vCPUs (AMD EPYC).", "r²SCAN single point, 5 runs: from 10 s (8 atoms, 450 k-points) to 2.3 min (71 atoms, 50 k-points) on 16 vCPUs (AMD EPYC), summing to 7.8 min.", "r²SCAN single point (8 atoms, 144 k-points): 10 s on 4 vCPUs (AMD EPYC).", "Together these used 3.0 vCPU-hours.", "Its runs, timed or not, include those on the perfect crystal, but not any shared ones behind its element's energy."]}}